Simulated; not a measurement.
{"formula": "VNbGaC", "space_group": "P6_3/mmc", "property": "random alloy", "of": {"alloy": "(V1-xNbx)2GaC", "x": 0.5}, "method": {"name": "r²SCAN on a special quasirandom cell of 64 atoms, at 0 K and without the entropy of mixing", "program": "The DFT code, and icet 4.0 for the arrangement", "known_error": "We have no test on such alloys, and in our tests on eight alloys of two metals, the mixing energy missed the measured or fitted one by 17 meV per atom on average, and by 48 in Cu–Au."}, "notes": ["Neither end member was found to have moments, and the cell was calculated without spin.", "The distances are means over each shared site's 3 nearest atoms.", "The formation energy is relative to bcc Nb, bcc V, α-Ga and graphite.", "Our list of phases has no other structure of this formula, so none was compared."], "structure": {"cell": {"a": 3.039, "c": 13.177}, "sites": [[{"V": 0.5, "Nb": 0.5}, "4f", "1/3", "2/3", 0.5877], ["Ga", "2c", "1/3", "2/3", 0.25], ["C", "2a", 0, 0, 0]], "relaxed_in": "r²SCAN", "starting_structure": "one between the relaxed V2GaC and Nb2GaC, both begun in the structure of V2GaC, which is a calculated one from the Materials Project"}, "values": {"mixing_energy_meV_per_atom": 33.4, "interaction_parameter_eV_per_shared_site": 0.267, "formation_energy_eV_per_atom": -0.562, "density_g_per_cm3": 7.11, "volume_Å3_per_atom": 13.18, "volume_above_vegards_law_percent": 0.8, "mean_nearest_neighbour_distances_Å": {"V–C": 2.04, "Nb–C": 2.16}}, "ground_state": {"method": "r²SCAN", "program": "dft", "energy_above_hull_meV_per_atom": 33}, "notes_on_the_results": {"notes": ["The mixing energy takes the end members on the cell's own k-points, and would be 33.1 meV per atom with them on their usual meshes. In our tests on small cells of metals, the k-points left errors of up to 4 meV per atom in the mixing energy.", "The structure is the supercell's average, in V2GaC's symmetry, and the atoms lie up to 0.25 Å from its sites. A learned potential took the relaxation's first steps, and DFT finished it."]}, "run_times": {"this_property": ["r²SCAN single point, 18 runs: from 4 s (8 atoms, 432 k-points, light settings) to 43 s (8 atoms, 960 k-points) on 4 vCPUs, summing to 4.3 min.", "r²SCAN single point (64 atoms, 120 k-points): 3.8 min on 16 vCPUs (AMD EPYC).", "r²SCAN relaxation, 3 runs (8 atoms): from 10 s (1,156 k-points, 4 steps) to 15 s (507 k-points, 6 steps) on 4 vCPUs, summing to 36 s.", "r²SCAN relaxation (64 atoms, 60 k-points, 5 steps): 4.4 min on 16 vCPUs (AMD EPYC).", "r²SCAN single point with band energies, 2 runs (8 atoms): 13 s (441 k-points, bands at 164 k-points) and 19 s (588 k-points, bands at 216 k-points) on 4 vCPUs.", "The learned potential PET-MAD, first guess at the structure, which DFT may not use (8 atoms): 9 s on 4 vCPUs (Intel Xeon).", "The learned potential PET-MAD, relaxations of the shaken end members, with the choice of their supercell (64 atoms): 31 s on 4 vCPUs (AMD EPYC).", "icet and the learned potential PET-MAD, search for a special quasirandom structure, and its relaxation to start DFT from (64 atoms): 24 s on 4 vCPUs (Intel Xeon).", "Together these used 2.6 vCPU-hours.", "Its runs, timed or not, include those on its pure end members."]}}